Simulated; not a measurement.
{"formula": "Hf3Ni2Zn", "space_group": "P4/mmm", "property": "electric field gradients and quadrupole couplings", "method": {"name": "r²SCAN", "program": "our DFT code", "known_error": "In our tests on 74 crystals, 83 quadrupole couplings of various elements lay typically 10% from the measured ones, and within 25% four times in five, though small ones can be far off."}, "notes": ["The gradients are for atoms at rest. Vzz is the tensor's principal value of largest size. A coupling is the size of eQVzz/h, for the isotope's tabulated quadrupole moment Q (Stone, IAEA, INDC(NDS)-0833, 2021). A site's number counts its element's sites in the structure's order.", "Spin–orbit coupling is left out, which can move the gradients at and beside Hf. In our tests it moved some heavy elements' by next to nothing, and Bi's in Bi₂Se₃ by over half.", "The gradient at Ni is less sure than the known error says. In our repeats of gradients over 0.3 × 10²¹ V/m² that passed our other checks, our DFT code's and VASP's sizes differed by over a quarter at 17 of 48 sites of Ni and 12 of 44 of Ir, against 4% of all others."], "caution": "Some of these results are doubtful; see the notes after them.", "values": {"sites": {"Hf1": {"Vzz_1e21_V_per_m2": -2.94, "asymmetry": 0.0, "isotope": "177Hf", "quadrupole_coupling_size_MHz": 239, "highest_NQR_line_MHz": 51.3}, "Hf2": {"Vzz_1e21_V_per_m2": 3.43, "asymmetry": 0.0, "isotope": "177Hf", "quadrupole_coupling_size_MHz": 279, "highest_NQR_line_MHz": 59.8}, "Ni": {"Vzz_1e21_V_per_m2": -0.37, "asymmetry": 0.0, "isotope": "61Ni", "quadrupole_coupling_size_MHz": 1.43, "highest_NQR_line_MHz": 0.716}, "Zn": {"Vzz_1e21_V_per_m2": 0.5, "asymmetry": 0.0, "Vzz_axis": "along c", "isotope": "67Zn", "quadrupole_coupling_size_MHz": 1.47, "highest_NQR_line_MHz": 0.441}}}, "structure": {"cell": {"a": 3.185, "c": 9.716}, "sites": [["Hf", "1a", 0, 0, 0], ["Hf", "2g", 0, 0, 0.3218], ["Ni", "2h", 0.5, 0.5, 0.1651], ["Zn", "1d", 0.5, 0.5, 0.5]], "relaxed_in": "r²SCAN", "starting_structure": "a calculated one from the Alexandria database"}, "ground_state": {"method": "r²SCAN", "program": "our DFT code", "energy_above_hull_meV_per_atom": 100, "magnetic_order": "none"}, "notes_on_the_results": {"notes": ["At Hf1, Hf2 and Ni, a coarser mesh of k-points may change the gradient by up to a quarter, or by 0.04 × 10²¹ V/m² where it is small."]}, "run_times": {"this_property": ["Our DFT code, r²SCAN single point with electric field gradients (6 atoms, 3,888 k-points): 16 s on 16 vCPUs (AMD EPYC).", "Our DFT code, r²SCAN single point with electric field gradients (6 atoms, 1,960 k-points): 32 s on 4 vCPUs (Intel Xeon).", "Together these used 6.4 vCPU-minutes."]}}